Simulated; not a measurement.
{"formula": "Hf2ZrNiPd3As4", "space_group": "Pm", "property": "plasma frequency and Fermi velocity", "method": {"name": "r²SCAN", "program": "The DFT code and BoltzTraP2 26.3.1", "known_error": "In our tests on 28 metals, its plasma frequencies missed the measured ones by 13% in the median and were mostly too high, most of all in the magnets Fe and FeSn, at 1.7 and 2.6 times the measured."}, "notes": ["BoltzTraP2 interpolated the bands from 2126 irreducible k-points. The sums over the Fermi surface are at 300 K, without spin–orbit coupling. The plasma frequency is Drude's, unscreened. All electrons are taken to have one mean free path λ, which isn't calculated. Correlations that make electrons heavier are left out."], "caution": "Some of these results are doubtful; see the notes after them.", "values": {"plasma_frequency_eV": 0.92, "rms_fermi_velocity_1e5_m_per_s": 2.23, "resistivity_times_mean_free_path_1e-16_ohm_m2": 144, "lowest_plasma_frequency_eV": 0.61, "highest_plasma_frequency_eV": 1.15, "resistivity_times_mean_free_path_along_best_axis_1e-16_ohm_m2": 87.6, "resistivity_times_mean_free_path_along_worst_axis_1e-16_ohm_m2": 291}, "structure": {"cell": {"a": 6.59, "b": 3.882, "c": 7.515, "beta": 90.2}, "sites": [["Hf", "1a", 0, 0, 0], ["Hf", "1b", 0.4368, 0.5, 0.5178], ["Zr", "1a", 0.5108, 0, 0.1364], ["Ni", "1a", 0.5954, 0, 0.7663], ["Pd", "1a", 0.1071, 0, 0.3856], ["Pd", "1b", 0.3427, 0.5, 0.8834], ["Pd", "1b", 0.8141, 0.5, 0.2577], ["As", "1a", 0.203, 0, 0.7011], ["As", "1a", 0.7157, 0, 0.4665], ["As", "1b", 0.2191, 0.5, 0.1981], ["As", "1b", 0.7335, 0.5, 0.9147]], "relaxed_in": "r²SCAN", "starting_structure": "a calculated one from the Open Quantum Materials Database"}, "ground_state": {"method": "r²SCAN", "program": "dft", "energy_above_hull_meV_per_atom": 18, "magnetic_order": "none"}, "notes_on_the_results": {"notes": ["The plasma frequency is 1.15 eV along b, 0.91 at 10° from [10−1] and 0.61 at 18° from [101], with a root mean square of 0.92. On their own k-mesh, these sums have 0.11 states per eV and atom at the Fermi level.", "The resistivity times λ is 87.6 × 10⁻¹⁶ Ω m² along b, 165 at 9° from [10−1] and 291 at 16° from [101], with a harmonic mean of 144.", "In this method it has few carriers, whose number rests on a slight overlap of the bands, so these figures are only rough."]}, "run_times": {"this_property": ["r²SCAN single point with band energies, 8 runs (11 atoms, 240 k-points): from 25 s (bands at 110 k-points) to 65 s (bands at 1,063 k-points) on 16 vCPUs (AMD EPYC), summing to 6.4 min.", "BoltzTraP2, band interpolation and Boltzmann transport, 4 runs (11 atoms): from 2 s (3 bands, 280 irreducible k-points) to 19 s (4 bands, 2,126 irreducible k-points) on 4 vCPUs (AMD EPYC), summing to 28 s.", "Together these used 1.7 vCPU-hours."]}}